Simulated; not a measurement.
{"formula": "Cs2KTiF6", "space_group": "Immm", "property": "surface energy and band edges", "of": {"face": "(1 0 1)", "termination": "half a plane of K, with Cs at 1.30 Å beneath it as cut"}, "method": {"name": "r²SCAN+U (U = 1.4 eV on Ti) on a slab, with HSE06 for the band edges that are marked so", "program": "dft", "known_error": "Magnets with a gap are untested, and on ten faces of other crystals ionisation energies were on average 0.8 eV too low in r²SCAN and 0.4 eV off in HSE06, and up to 1.7 and 1.1 too low. No slab in those tests had a U."}, "notes": ["The slab was started in the crystal's magnetic order, and no other was tried at the face.", "The moments are sizes, for each element's outermost atoms, however deep those lie. Each is within a sphere whose radius is about 0.4 of its atom's shortest bond, so a change in that bond at the face changes the value by that alone.", "The cut leaves half of one plane on each side, and a face that ends in a whole plane can have very different values.", "The cut breaks 16.6 Cs–F (3.20 to 3.25 Å) and 8.3 K–F (2.57 Å) bonds per nm², for the two new faces together.", "The slab is bare and stoichiometric. A learned potential (PET-OMat) chose its cut and starting positions, from which r²SCAN+U relaxed it, with its middle held. A reconstruction may have been missed.", "The remaining notes are on the crystal's structure and ground state.", "In our tests on five chlorides and bromides, the gap in r²SCAN with a U was up to 1.5 eV too narrow. We have tested no fluoride, whose gap may be several eV too narrow.", "r²SCAN+U can choose the wrong magnetic order, or give one to a crystal that really has none.", "A U can give moments to a compound with one d electron that really has none, as it does the metal SrVO₃, and VO₂, whose ions really pair.", "With a U, an order of the d orbitals can distort a crystal far more than it really does."], "caution": "Some of these results are doubtful; see the notes after them.", "structure": {"cell": {"a": 6.371, "b": 6.472, "c": 9.158}, "sites": [["Cs", "4i", 0, 0, 0.2513], ["K", "2b", 0, 0.5, 0.5], ["Ti", "2d", 0.5, 0, 0.5], ["F", "4j", 0.5, 0, 0.2803], ["F", "8n", 0.2142, 0.2798, 0]], "relaxed_in": "r²SCAN+U (U = 1.4 eV on Ti)", "starting_structure": "a measured one from the Crystallography Open Database", "slab": {"atoms": 60, "thickness_A": 15.7, "surface_cell": {"a": 6.45, "b": 11.2, "gamma": 89.8}}}, "values": {"surface_energy_J_per_m2": 0.36, "ionisation_energy_eV": 1.69, "electron_affinity_eV": -0.28, "ionisation_energy_hse06_eV": 2.35, "electron_affinity_hse06_eV": -0.91, "tensile_surface_stress_averaged_over_directions_N_per_m": 0.3, "outer_atoms_move_out_from_slab_middle_A": {"K": -0.07}, "moment_within_spheres_of_topmost_atoms_μB": {"Ti": 0.7}, "their_moment_within_spheres_in_the_crystal_μB": {"Ti": 0.72}}, "ground_state": {"method": "r²SCAN+U", "program": "dft", "energy_above_hull_meV_per_atom": 0, "magnetic_order": "ferromagnetic", "kind_of_order_is_decided_in_this_method": false}, "notes_on_the_results": {"notes": ["The ionisation energy lies outside the usual range, so it may be wrong.", "In HSE06 the crystal and the slab may have their open shells in different states, so its band edges are less sure.", "In the slab's middle, the orbitals that have a U started from the crystal's own filling. Near its faces they went on from a thinner slab's, which had started from that too. The free atoms were slightly shaken. Some or all of the outer Ti ions ended in another filling than the crystal's. The outer ions' other fillings weren't searched, and one may lie lower.", "The remaining notes are on the crystal's structure and ground state.", "The crystal's relaxation began in space group Fm-3m with 10 atoms in the primitive cell, and didn't keep that symmetry.", "The magnetic order is undecided, since the lowest states are too close to rank with confidence."]}, "run_times": {"this_property": ["The learned potential PET-OMat, first guess at the structure, which DFT may not use (10 atoms): 10 s on 4 vCPUs (AMD EPYC).", "The learned potential PET-OMat, screening and relaxations of candidate slabs, 3 runs (at most 96 atoms): from 59 s (1 face) to 4.5 min (12 faces) on 16 vCPUs (AMD EPYC), summing to 7.4 min.", "r²SCAN+U relaxation in a fixed cell, 11 runs (spin-polarised): from 23 s (10 atoms, 96 k-points, 5 steps) to 4.6 min (30 atoms, 9 k-points, cell with vacuum, 10 steps) on 16 vCPUs (AMD EPYC), summing to 26 min.", "r²SCAN+U single point, 14 runs (spin-polarised): from 11 s (20 atoms, 40 k-points) to 84 s (50 atoms, 16 k-points, cell with vacuum) on 16 vCPUs (AMD EPYC), summing to 11 min.", "r²SCAN+U single point (10 atoms, 96 k-points, spin-polarised): 14 s on 4 vCPUs (AMD EPYC).", "r²SCAN+U single point with band energies, 4 runs (spin-polarised, cell with vacuum): from 1.9 min (50 atoms, 16 k-points, bands at 20 k-points) to 3.1 min (60 atoms, 8 k-points, bands at 17 k-points) on 16 vCPUs (AMD EPYC), summing to 10 min.", "r²SCAN+U single point with band energies (10 atoms, 48 k-points, bands at 1 k-point, spin-polarised): 9 s on 4 vCPUs (AMD EPYC).", "HSE06 single point with band energies (10 atoms, 48 k-points, bands at 1 k-point, spin-polarised): 18 s on 16 vCPUs (AMD EPYC).", "HSE06 single point, with its SCF unconverged, 2 runs (40 atoms, 4 k-points, spin-polarised, cell with vacuum): 7.8 to 8.2 min each on 16 vCPUs (AMD EPYC).", "HSE06 single point, 3 runs (4 k-points, spin-polarised, cell with vacuum): from 14 min (30 atoms) to 60 min (40 atoms) on 16 vCPUs (AMD EPYC), summing to 2.1 h.", "Together these used 53 vCPU-hours.", "These runs were for 4 cuts of its faces together."]}}